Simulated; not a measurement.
{"formula": "AgTeO3", "space_group": "P2_1/m", "property": "effective masses", "method": {"name": "r²SCAN without spin–orbit coupling or phonons, as the bare bands' conductivity masses, averaged over each edge's carriers at 300 K", "program": "The DFT code and BoltzTraP2 26.3.1", "known_error": "We have no test on bands as narrow as its holes', whose masses depend strongly on the functional, and whose real carriers often hop as small polarons, while in our tests the electrons' masses of 12 semiconductors were 8% off HSE06's."}, "notes": ["A carrier's mass is the harmonic mean over directions.", "The distance to the next band is the least at one k-point, among the states within 0.1 eV of the edge.", "Spin–orbit coupling on its heavy atoms can change the masses markedly.", "Coordinates of k are in the reciprocal axes of the conventional cell.", "The remaining notes are on the crystal's structure and ground state.", "r²SCAN puts Cu's and Ag's filled d levels too high, so such a compound's gap is typically 0.8 to 1.5 eV too narrow, and can close."], "values": {"electron_mass_mₑ": 1.6, "electron_masses_by_direction_mₑ": {"along [10−1]": 1.1, "at 15° from [101]": 1.8, "along b": 2.6}, "electron_density_of_states_mass_mₑ": 2.3, "effective_density_of_conduction_states_at_300_K_per_cm3": 9e+19, "conduction_bottom_at": "Γ", "distance_to_the_next_conduction_band_eV": 0.89, "hole_mass_mₑ": 3.8, "hole_masses_by_direction_mₑ": {"at 4° from [10−1]": 2.0, "at 18° from [101]": 4.8, "along b": 13}, "hole_density_of_states_mass_mₑ": 5.3, "effective_density_of_valence_states_at_300_K_per_cm3": 3e+20, "valence_top_at": "zone-boundary point k = (0.5, 0, 0)", "distance_to_the_next_valence_band_eV": 0.0}, "structure": {"cell": {"a": 5.484, "b": 7.414, "c": 6.94, "beta": 101.42}, "sites": [["Ag", "2a", 0, 0, 0], ["Ag", "2e", 0.4301, 0.25, 0.1775], ["Te", "2c", 0, 0, 0.5], ["Te", "2e", 0.5171, 0.25, 0.6816], ["O", "2e", 0.6614, 0.25, 0.9448], ["O", "2e", 0.9021, 0.25, 0.4367], ["O", "4f", 0.2271, 0.0108, 0.3253], ["O", "4f", 0.2626, 0.0639, 0.7224]], "relaxed_in": "r²SCAN", "starting_structure": "a calculated one from the Materials Project"}, "ground_state": {"method": "r²SCAN", "program": "dft", "energy_above_hull_meV_per_atom": 0, "magnetic_order": "none"}, "run_times": {"this_property": ["r²SCAN single point with band energies, 5 runs (20 atoms, 36 k-points): from 10 s (bands at 65 k-points) to 23 s (bands at 320 k-points) on 16 vCPUs (AMD EPYC), summing to 90 s.", "r²SCAN single point with band energies, 2 runs (20 atoms, 36 k-points): 13 s (bands at 1 k-point) and 15 s (bands at 5 k-points) on 4 vCPUs (AMD EPYC).", "BoltzTraP2, band interpolation and Boltzmann transport (20 atoms, 6 bands, 581 irreducible k-points): 23 s on 4 vCPUs (AMD EPYC).", "Together these used 27 vCPU-minutes."]}}